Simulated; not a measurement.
{"series": "Guests put into the same voids of amorphous Ti₃₈B₂₅N₃₇, in which only the guest changes", "guest": "Pd", "host": "amorphous Ti₃₈B₂₅N₃₇", "what": "One extra Pd atom, put in turn into each cell's roomiest void and the roomiest that lies 4.5 Å or more from that, and the lowest way that was found out of the place in which it comes to rest. That can be the site of a host atom, which it has pushed away. These are single hops, often uphill or with neighbours moving too, and not a path across the film.", "method": "Plane-wave PAW DFT in our DFT code, in neutral cells at the host's own lattice, with a Gaussian smearing of 0.1 eV and no vibrational terms. r²SCAN relaxed the atoms to about 0.025 eV/Å, and ran climbing-image elastic bands to 0.06, at the one k-point (¼, ¼, ¼) and without the program's default test that a top has only one unstable direction. Its energies are single points with a search for lower electronic states, on a shifted 2×2×2 mesh, with a smooth cutoff centred on 510 eV, and are extrapolated to no smearing. PBEsol and RPBE have the same structures, scaled to the host's volume in that functional, with no relaxation or search of their own, so a very low barrier can come out negative. They start from r²SCAN's state, or for a foreign guest from V to Ni afresh, with a moment on it.", "search": "The learned potential PET-MAD-S 1.6 let the guest fall, up to six times, to any lower state that it found within 2 Å or behind a barrier under 0.3 eV. It then pulled it in up to 16 directions until it rested in a well 2 Å or more away, and relaxed up to six of those paths. r²SCAN ran up to four of the lowest. From r²SCAN's start, another learned potential then made bands to up to 32 points around the guest, and r²SCAN ran up to three of the lowest. Where r²SCAN met a lower start, both searches proposed again from there, for up to six rounds in all. r²SCAN's lowest band from the last start that moves the guest 1.8 Å or more is given, with any that ends in a well preferred. In 2 of the voids a like guest's result pointed to a much lower path or site, so its path, or its whole structure with this guest in its place, was tried too, with more rounds from any lower start. ", "definitions": "The solution energy is the cell's with the guest, less the host's and that of an atom of the guest's element. Where the host relaxed to a lower state once the guest was taken out, that state is the reference (host_settled_by_eV). The barrier is the path's top over its start, and the top over the element is the sum of those two. Any settling of the glass along the path counts in its top and end. Where the guest's resting place includes the chief moves of a still lower state, which the same cell reached once a guest was taken out in another run, that one is the reference (host_settled_in_another_run_by_eV). An element's reference is its crystal, relaxed in each functional: face-centred cubic Pd (μB an atom: 0.4 in r²SCAN, 0.2 in PBEsol, 0.4 in RPBE, though the real metal is no magnet). A rate is (kT/h) exp(−barrier/kT), with that prefactor assumed, for a guest that is already at the start. It ignores the hop back, and so is no rate of diffusion. Neighbours lie within 0.45 Å of the sum of the two covalent radii. Charges and volumes are Bader's, and are null where the program warned of unstable basins at or beside the guest, and for Be, whose charges proved erratic. Moments are Hirshfeld's, and in a host that is otherwise no magnet a small one on the cell alone may be an artefact. atoms_near lists those within 3.6 Å of the guest, by their x, y and z from it in Å. band is at the one k-point, and gives each image's distance of the guest from its start in Å, and its energy in eV. Of the other bands, an unfinished one was usually stopped as too high, so its top is no saddle, and one to no well ends under 0.05 eV below its top. band's_warnings are the program's own codes. estimated_change_at_a_relaxed_volume_eV comes from the pressures and the bulk modulus, and isn't included in any value.", "lab_check": "This missed its check. It rests on three loose measurements of Cu's activation energy, with a mark of 25% on average. The last probably includes the energy of solution, and our mean top over the element is 58% under it. We found no value that we could use for amorphous Ta–N, Ta–Si–N, Ti–Si–N, W–N or a carbide. In 32 scored cases in metallic glasses the same barrier was on average 53% off, and too low in all. So these single hops' barriers and rates shouldn't be taken for those of long-range diffusion. No solution energy was checked.", "known_errors": "Sites differ, so in nitrides and carbides a case's mean solution energy has a standard error of about 0.24 eV (34% of its typical size), and its mean barrier one of 0.23 eV (18%). In other hosts those are 0.16 eV (26%) and 0.18 eV (16%). A missed path leaves a barrier too high, and a missed site leaves a solution energy too high and usually its barrier too low. A settling of the glass that no run exposed counts as binding, and leaves a solution energy too low. The later rounds of the search lowered the first round's top by over 0.1 eV in 161 of 791 voids. In 5% of hops the motion across the top is chiefly the host's, so the barrier of the guest's own step may differ. In 15 cases, a search twice as hard from another seed moved 90 solution energies by a mean of 0.24 eV (31% of their mean size): 22 down and 14 up by over 0.1 eV, and at worst by 2.0. It moved 88 barriers by a mean of 0.29 eV (22% of their mean size): 22 down and 24 up by over 0.1 eV, and at worst by 2.5. It moved those 15 cases' mean barriers by a mean of 0.16 eV (12% of their mean size). Going from the one k-point to the mesh moved 1309 barriers of voids and vacancies by a mean of 0.05 eV (5% of their mean size), and a 3×3×3 mesh then moved 16 voids' barriers by a mean of 0.02 eV (1% of their mean size). VASP's r²SCAN, on the same structures, differed from 23 barriers by a mean of 0.005 eV (0.5% of their mean size). The test of a top's order left 13 voids' barriers unchanged, 12 of them in metallic glasses. Three more, in trial cells of nitrides, gave no comparison, as the repeat found a lower start. No larger cell was tried.", "the_host": {"cells": "3 periodic cells with no surface, chosen from four or five for a low energy and no strong Bragg peak, though so small a cell can be partly ordered or demixed. Learned potentials quenched them from the melt (NEP89, under 1 GPa, at about 7 and 8 K/ps; PET-MAD-S 1.6 at about 300 K/ps), with springs to keep hot anions from pairing. The learned PET-MAD-S 1.6 annealed each briefly and kept whichever of 400 or more local disturbances, swaps of unlike atoms among them, lowered it, and r²SCAN relaxed it to about zero stress. Such a glass can still settle further, and a deposited film can be more porous, less pure or crystalline.", "atoms_in_a_cell": {"B": 30, "N": 45, "Ti": 45}, "in_r²SCAN_without_spin": {"density_g_cm3": 4.27, "one_cell's_rough_bulk_modulus_GPa": 180, "states_at_the_Fermi_level_per_eV_and_atom": 0.31, "mean_Bader_charges_e": {"B": 0.27, "N": -1.88, "Ti": 1.7}}}, "over_the_voids": {"solution_energy_eV": {"count": 6, "mean": {"PBEsol": 0.28, "RPBE": 0.65}, "r²SCAN's_range": [-0.16, 1.68], "r²SCAN's_standard_error": 0.29, "methods'_agreement_beyond_0.05_eV": {"on_each_member's_sign": {"agree": 5, "disagree": 1}, "on_each_pair's_order": {"agree": 13}}}, "barrier_eV": {"count": 6, "mean": {"PBEsol": 1.26, "RPBE": 1.17}, "r²SCAN's_range": [0.45], "r²SCAN's_standard_error": 0.28, "methods'_agreement_beyond_0.05_eV": {"on_each_member's_sign": {"agree": 6, "disagree": 0}, "on_each_pair's_order": {"agree": 14, "disagree": 0, "too_close_to_tell": 1}}}, "top_over_the_element_eV": {"count": 6, "mean": {"r²SCAN": 1.88, "PBEsol": 1.54, "RPBE": 1.82}, "r²SCAN's_range": [2.73], "r²SCAN's_standard_error": 0.28, "methods'_agreement_beyond_0.05_eV": {"on_each_member's_sign": {"agree": 6, "disagree": 0}, "on_each_pair's_order": {"agree": 13}}}}, "voids": [{"cell": 1, "solution_energy_eV": {"r²SCAN": 0.81, "PBEsol": 0.74, "RPBE": 0.79}, "barrier_eV": {"r²SCAN": 0.45, "PBEsol": 0.3, "RPBE": 0.44}, "top_over_the_element_eV": {"r²SCAN": 1.26, "PBEsol": 1.04, "RPBE": 1.23}, "end_over_start_eV": {"r²SCAN": 0.35, "PBEsol": 0.04, "RPBE": 0.28}, "log10_of_the_hop's_rate_per_s": {"100 °C": {"r²SCAN": 6.8, "PBEsol": 8.9, "RPBE": 7.0, "spread": 2.1}, "400 °C": {"r²SCAN": 9.7, "PBEsol": 10.9, "RPBE": 9.9, "spread": 1.2}}, "in_r²SCAN": {"start's_distance_from_the_void_Å": 3.1, "at_the_start": {"neighbours": {"B": {"count": 3, "shortest_Å": 2.09, "mean_Å": 2.16}, "N": {"count": 2, "shortest_Å": 2.2, "mean_Å": 2.34}, "Ti": {"count": 6, "shortest_Å": 2.53, "mean_Å": 2.88}}, "charge_e": -0.59, "volume_Å³": 17.6, "moment_μB": 0.0}, "host_atoms_displaced_over_1_Å_at_the_start": {}, "rise_in_the_cell's_pressure_on_insertion_GPa": 2.56, "estimated_change_at_a_relaxed_volume_eV": {"solution_energy": -0.15, "barrier": 0.02}, "at_the_top": {"neighbours": {"B": {"count": 3, "shortest_Å": 2.03, "mean_Å": 2.13}, "N": {"count": 1, "shortest_Å": 2.13, "mean_Å": 2.13}, "Ti": {"count": 6, "shortest_Å": 2.55, "mean_Å": 2.99}}, "charge_e": -0.42, "volume_Å³": 18.6, "moment_μB": 0.0, "cell's_moment_μB": 0.5}, "moving_most_across_the_top": "the guest", "at_the_end": {"neighbours": {"B": {"count": 4, "shortest_Å": 2.15, "mean_Å": 2.32}, "N": {"count": 1, "shortest_Å": 2.43, "mean_Å": 2.43}, "Ti": {"count": 6, "shortest_Å": 2.6, "mean_Å": 2.79}}, "charge_e": -0.47, "volume_Å³": 16.3, "moment_μB": 0.0, "cell's_moment_μB": 0.3}, "jump_Å": 2.71, "neighbours_left_behind": 7, "other_atoms_that_moved_over_1_Å": ["Ti 1.2"], "band": [[0.0, 0.0], [0.2, 0.39], [0.4, 0.19], [0.5, 0.13], [1.2, 0.41], [1.8, 0.22], [2.1, 0.06], [2.6, 0.24], [2.7, 0.29]], "band's_warnings": ["neb_end_point"], "other_bands'_tops_eV": ["0.41", "0.41"], "proposed_paths_that_gave_no_band": 2, "moved_with_spin": false, "rise_in_the_cell's_pressure_from_start_to_top_GPa": -0.18}}, {"cell": 1, "solution_energy_eV": {"r²SCAN": -0.16, "PBEsol": -0.49, "RPBE": -0.07}, "barrier_eV": {"r²SCAN": 1.02, "PBEsol": 1.07, "RPBE": 1.0}, "top_over_the_element_eV": {"PBEsol": 0.58, "RPBE": 0.93}, "end_over_start_eV": {"r²SCAN": 0.87, "PBEsol": 0.95, "RPBE": 0.89}, "log10_of_the_hop's_rate_per_s": {"100 °C": {"r²SCAN": -0.9, "PBEsol": -1.5, "RPBE": -0.7, "spread": 0.8}, "400 °C": {"r²SCAN": 5.5, "PBEsol": 5.1, "RPBE": 5.6, "spread": 0.5}}, "in_r²SCAN": {"start's_distance_from_the_void_Å": 0.3, "at_the_start": {"neighbours": {"B": {"count": 3, "shortest_Å": 2.19, "mean_Å": 2.34}, "N": {"count": 1, "shortest_Å": 2.11, "mean_Å": 2.11}, "Ti": {"count": 6, "shortest_Å": 2.68, "mean_Å": 2.81}}, "charge_e": -0.29, "volume_Å³": 18.0, "moment_μB": 0.0}, "host_atoms_displaced_over_1_Å_at_the_start": {}, "rise_in_the_cell's_pressure_on_insertion_GPa": 0.85, "estimated_change_at_a_relaxed_volume_eV": {"solution_energy": -0.02, "barrier": 0.0}, "at_the_top": {"neighbours": {"B": {"count": 2, "shortest_Å": 2.35, "mean_Å": 2.37}, "N": {"count": 1, "shortest_Å": 2.15, "mean_Å": 2.15}, "Ti": {"count": 4, "shortest_Å": 2.42, "mean_Å": 2.74}}, "charge_e": -0.25, "volume_Å³": 19.1, "moment_μB": 0.0}, "moving_most_across_the_top": "the guest", "at_the_end": {"neighbours": {"B": {"count": 2, "shortest_Å": 2.17, "mean_Å": 2.33}, "N": {"count": 2, "shortest_Å": 2.11, "mean_Å": 2.2}, "Ti": {"count": 4, "shortest_Å": 2.58, "mean_Å": 2.83}}, "charge_e": -0.27, "volume_Å³": 19.6, "moment_μB": 0.0}, "jump_Å": 2.48, "neighbours_left_behind": 7, "other_atoms_that_moved_over_1_Å": [], "band": [[0.0, 0.0], [0.4, 0.24], [0.8, 0.81], [1.4, 0.99], [1.8, 0.98], [2.2, 0.89], [2.5, 0.88]], "other_bands'_tops_eV": ["0.99", "2.31 (unfinished)", "3.31 (unfinished)"], "moved_with_spin": false, "rise_in_the_cell's_pressure_from_start_to_top_GPa": -0.06}}, {"cell": 2, "solution_energy_eV": {"r²SCAN": -0.14, "PBEsol": -0.66, "RPBE": 0.17}, "barrier_eV": {"PBEsol": 2.38}, "top_over_the_element_eV": {"PBEsol": 1.72, "RPBE": 2.32}, "end_over_start_eV": {"PBEsol": 2.3, "RPBE": 2.09}, "log10_of_the_hop's_rate_per_s": {"100 °C": {"r²SCAN": -20.3, "PBEsol": -19.2, "RPBE": -16.0, "spread": 4.3}, "400 °C": {"r²SCAN": -5.2, "PBEsol": -4.6, "RPBE": -2.9, "spread": 2.3}}, "in_r²SCAN": {"start's_distance_from_the_void_Å": 0.6, "at_the_start": {"neighbours": {"B": {"count": 2, "shortest_Å": 2.12, "mean_Å": 2.37}, "N": {"count": 1, "shortest_Å": 2.14, "mean_Å": 2.14}, "Ti": {"count": 7, "shortest_Å": 2.54, "mean_Å": 2.82}}, "charge_e": -0.81, "volume_Å³": 19.7, "moment_μB": 0.0, "cell's_moment_μB": 0.9}, "host_atoms_displaced_over_1_Å_at_the_start": {"N": 2}, "rise_in_the_cell's_pressure_on_insertion_GPa": 0.15, "estimated_change_at_a_relaxed_volume_eV": {"solution_energy": 0.0, "barrier": -0.07}, "at_the_top": {"neighbours": {"N": {"count": 2, "shortest_Å": 2.02, "mean_Å": 2.04}, "Ti": {"count": 6, "shortest_Å": 2.42, "mean_Å": 2.76}}, "charge_e": -0.17, "volume_Å³": 18.6, "moment_μB": 0.0}, "moving_most_across_the_top": "the guest", "at_the_end": {"neighbours": {"B": {"count": 1, "shortest_Å": 2.57, "mean_Å": 2.57}, "N": {"count": 2, "shortest_Å": 2.0, "mean_Å": 2.01}, "Ti": {"count": 7, "shortest_Å": 2.44, "mean_Å": 2.79}}, "charge_e": -0.25, "volume_Å³": 18.7, "moment_μB": 0.0}, "jump_Å": 3.42, "neighbours_left_behind": 8, "other_atoms_that_moved_over_1_Å": ["Ti 1.5"], "band": [[0.0, 0.0], [0.2, 0.45], [0.8, 0.77], [1.5, 1.12], [1.6, 1.42], [1.6, 0.89], [1.6, 0.68], [1.7, 0.73], [2.3, 1.39], [3.0, 2.45], [3.4, 2.4]], "other_bands'_tops_eV": ["2.53", "3.25", "3.25", "1.62 (to no well)", "3.62 (unfinished)"], "moved_with_spin": false, "rise_in_the_cell's_pressure_from_start_to_top_GPa": 1.66}}, {"cell": 2, "barrier_eV": {"PBEsol": 1.12, "RPBE": 1.16}, "end_over_start_eV": {"r²SCAN": 0.69, "PBEsol": 0.65, "RPBE": 0.74}, "log10_of_the_hop's_rate_per_s": {"100 °C": {"r²SCAN": -2.4, "PBEsol": -2.3, "RPBE": -2.8, "spread": 0.5}, "400 °C": {"r²SCAN": 4.7, "PBEsol": 4.7, "RPBE": 4.5, "spread": 0.2}}, "in_r²SCAN": {"start's_distance_from_the_void_Å": 0.6, "at_the_start": {"neighbours": {"B": {"count": 3, "shortest_Å": 2.07, "mean_Å": 2.4}, "N": {"count": 3, "shortest_Å": 2.12, "mean_Å": 2.29}, "Ti": {"count": 6, "shortest_Å": 2.54, "mean_Å": 2.77}}, "charge_e": -0.2, "volume_Å³": 15.2, "moment_μB": 0.0, "atoms_near": "B -1.10 -0.02 -1.75; N 1.72 -0.01 1.25; N -1.54 0.62 1.58; N -1.53 1.34 -1.36; B -0.79 -2.22 0.73; Ti 1.47 -1.99 0.56; Ti -2.61 -0.28 0.02; B 2.10 1.45 0.71; Ti 1.69 -0.09 -2.06; Ti 0.34 1.00 2.51; Ti -0.70 -2.20 -1.55; N 2.34 1.41 -0.78; N 1.44 -2.13 -1.57; B -1.64 -0.49 2.56; N 1.12 2.61 1.19; B -0.66 -1.92 2.38; Ti -0.66 3.14 -0.77; B -0.47 -0.62 -3.26; B -2.29 -2.63 0.08"}, "host_atoms_displaced_over_1_Å_at_the_start": {}, "rise_in_the_cell's_pressure_on_insertion_GPa": 1.66, "estimated_change_at_a_relaxed_volume_eV": {"solution_energy": -0.06, "barrier": 0.02}, "at_the_top": {"neighbours": {"B": {"count": 2, "shortest_Å": 2.13, "mean_Å": 2.16}, "N": {"count": 1, "shortest_Å": 2.07, "mean_Å": 2.07}, "Ti": {"count": 5, "shortest_Å": 2.63, "mean_Å": 2.73}}, "charge_e": -0.2, "volume_Å³": 16.2, "moment_μB": 0.0}, "moving_most_across_the_top": "Ti, 5.4 Å from the guest", "at_the_end": {"neighbours": {"B": {"count": 2, "shortest_Å": 2.15, "mean_Å": 2.16}, "N": {"count": 1, "shortest_Å": 2.12, "mean_Å": 2.12}, "Ti": {"count": 6, "shortest_Å": 2.47, "mean_Å": 2.8}}, "charge_e": -0.43, "volume_Å³": 17.2, "moment_μB": 0.0}, "jump_Å": 2.54, "neighbours_left_behind": 8, "other_atoms_that_moved_over_1_Å": ["Ti 2.0"], "band": [[0.0, 0.0], [0.1, 0.95], [0.3, 1.07], [0.5, 1.11], [0.6, 0.83], [1.0, 0.76], [2.1, 0.44], [2.5, 0.29], [2.5, 0.58]], "band's_warnings": ["neb_end_point"], "other_bands'_tops_eV": ["1.29", "1.77 (unfinished)", "1.97 (unfinished)"], "proposed_paths_that_gave_no_band": 1, "moved_with_spin": false, "rise_in_the_cell's_pressure_from_start_to_top_GPa": -0.24}}, {"cell": 3, "solution_energy_eV": {"PBEsol": 0.1, "RPBE": 0.45}, "barrier_eV": {"PBEsol": 1.81, "RPBE": 1.42}, "top_over_the_element_eV": {"PBEsol": 1.91, "RPBE": 1.87}, "end_over_start_eV": {"RPBE": 1.32}, "log10_of_the_hop's_rate_per_s": {"100 °C": {"r²SCAN": -10.4, "PBEsol": -11.6, "RPBE": -6.3, "spread": 5.3}, "400 °C": {"r²SCAN": 0.2, "PBEsol": -0.4, "RPBE": 2.5, "spread": 2.9}}, "in_r²SCAN": {"start's_distance_from_the_void_Å": 0.1, "at_the_start": {"neighbours": {"B": {"count": 4, "shortest_Å": 2.1, "mean_Å": 2.31}, "N": {"count": 2, "shortest_Å": 2.12, "mean_Å": 2.17}, "Ti": {"count": 7, "shortest_Å": 2.69, "mean_Å": 2.87}}, "charge_e": -0.16, "volume_Å³": 15.0, "moment_μB": 0.0, "cell's_moment_μB": 0.5}, "host_atoms_displaced_over_1_Å_at_the_start": {"N": 2}, "rise_in_the_cell's_pressure_on_insertion_GPa": 1.42, "estimated_change_at_a_relaxed_volume_eV": {"solution_energy": -0.05, "barrier": -0.27}, "at_the_top": {"neighbours": {"B": {"count": 4, "shortest_Å": 2.07, "mean_Å": 2.15}, "Ti": {"count": 4, "shortest_Å": 2.61, "mean_Å": 2.64}}, "charge_e": -0.69, "volume_Å³": 17.8, "moment_μB": 0.0, "atoms_near": "B 1.18 1.29 1.10; B -1.81 0.24 -0.98; B 0.71 -1.91 0.66; B 0.07 0.81 2.17; Ti -1.86 -1.16 1.40; Ti -1.14 2.24 0.81; Ti 0.47 -1.84 -1.84; Ti 2.52 -0.85 -0.30; N -1.79 1.60 -1.50; N 2.01 -0.16 -2.07; N -2.46 -1.03 -1.17; N 2.54 1.22 0.97; B -0.57 -2.93 0.38; B -1.40 0.84 2.89; B 2.03 -2.09 1.68; N 0.20 3.50 0.12; N -0.51 -0.83 -3.39; B -0.31 -0.45 3.54"}, "moving_most_across_the_top": "B, 2.3 Å from the guest", "at_the_end": {"neighbours": {"B": {"count": 4, "shortest_Å": 2.06, "mean_Å": 2.18}, "Ti": {"count": 4, "shortest_Å": 2.51, "mean_Å": 2.66}}, "charge_e": -0.75, "volume_Å³": 18.3, "moment_μB": 0.0}, "jump_Å": 2.41, "neighbours_left_behind": 7, "other_atoms_that_moved_over_1_Å": ["B 2.5", "Ti 1.0"], "band": [[0.0, 0.0], [0.1, 0.25], [0.3, 0.84], [0.3, 1.1], [0.3, 0.94], [0.7, 1.19], [1.1, 1.42], [1.4, 1.54], [1.8, 1.62], [2.1, 1.68], [2.4, 1.56]], "other_bands'_tops_eV": ["2.22 (unfinished)", "3.05 (unfinished)", "3.17 (unfinished)"], "proposed_paths_that_gave_no_band": 1, "moved_with_spin": false, "rise_in_the_cell's_pressure_from_start_to_top_GPa": 2.41}}, {"cell": 3, "solution_energy_eV": {"r²SCAN": 1.68, "PBEsol": 1.49, "RPBE": 1.67}, "barrier_eV": {"r²SCAN": 1.04, "PBEsol": 0.9, "RPBE": 0.87}, "top_over_the_element_eV": {"r²SCAN": 2.73, "PBEsol": 2.38, "RPBE": 2.54}, "end_over_start_eV": {"r²SCAN": -0.21, "PBEsol": -0.22, "RPBE": -0.27}, "log10_of_the_hop's_rate_per_s": {"100 °C": {"r²SCAN": -1.2, "PBEsol": 0.8, "RPBE": 1.1, "spread": 2.3}, "400 °C": {"r²SCAN": 5.3, "PBEsol": 6.4, "RPBE": 6.6, "spread": 1.3}}, "host_settled_in_another_run_by_eV": {"r²SCAN": 0.17}, "in_r²SCAN": {"start's_distance_from_the_void_Å": 0.6, "at_the_start": {"neighbours": {"B": {"count": 1, "shortest_Å": 2.19, "mean_Å": 2.19}, "N": {"count": 2, "shortest_Å": 2.31, "mean_Å": 2.37}, "Ti": {"count": 5, "shortest_Å": 2.62, "mean_Å": 2.81}}, "charge_e": -0.42, "volume_Å³": 18.5, "moment_μB": 0.0}, "host_atoms_displaced_over_1_Å_at_the_start": {"B": 1, "N": 1, "Ti": 2}, "rise_in_the_cell's_pressure_on_insertion_GPa": 1.59, "estimated_change_at_a_relaxed_volume_eV": {"solution_energy": -0.05, "barrier": -0.04}, "at_the_top": {"neighbours": {"B": {"count": 3, "shortest_Å": 2.15, "mean_Å": 2.19}, "N": {"count": 2, "shortest_Å": 2.15, "mean_Å": 2.22}, "Ti": {"count": 5, "shortest_Å": 2.75, "mean_Å": 2.9}}, "charge_e": -0.11, "volume_Å³": 17.6, "moment_μB": 0.0, "cell's_moment_μB": 0.4, "atoms_near": "N -0.55 -0.65 1.97; B -0.26 1.17 -1.78; B -0.38 -0.56 -2.10; B -1.35 0.49 1.70; N 2.26 -0.37 0.10; N 0.24 -1.82 -2.03; Ti 1.86 -0.19 -2.02; Ti -1.62 2.23 0.32; N -0.24 2.57 -1.16; Ti -2.07 -1.60 1.09; Ti 1.82 -1.66 1.52; B 2.77 0.81 0.71; N -2.69 -1.57 -0.78; Ti -2.55 -0.04 -1.97; N -1.41 1.72 2.36; N 2.50 2.10 0.18; N 1.40 -3.10 0.53; B -0.12 -0.99 3.32"}, "moving_most_across_the_top": "the guest", "at_the_end": {"neighbours": {"B": {"count": 2, "shortest_Å": 2.09, "mean_Å": 2.13}, "N": {"count": 2, "shortest_Å": 2.23, "mean_Å": 2.34}, "Ti": {"count": 5, "shortest_Å": 2.61, "mean_Å": 2.79}}, "charge_e": -0.29, "volume_Å³": 17.3, "moment_μB": 0.0, "cell's_moment_μB": 1.1}, "jump_Å": 2.53, "neighbours_left_behind": 5, "other_atoms_that_moved_over_1_Å": ["B 2.7", "B 1.3", "Ti 1.1"], "band": [[0.0, 0.0], [0.1, 0.18], [0.8, 0.5], [1.2, 0.45], [1.5, 0.96], [1.7, 0.75], [2.0, 1.08], [2.4, 0.56], [2.5, 0.74], [2.6, 0.24], [2.5, -0.16]], "other_bands'_tops_eV": ["2.07 (unfinished)", "2.46 (unfinished)", "2.67 (unfinished)", "3.09 (unfinished)", "3.24 (unfinished)", "3.70 (unfinished)"], "moved_with_spin": false, "rise_in_the_cell's_pressure_from_start_to_top_GPa": 0.54}}], "run_times": ["a search for paths on the learned potential PET-MAD-S 1.6 (121 atoms): 3,263 s on 16 vCPUs (Intel Xeon).", "r²SCAN relaxations and elastic bands in our DFT code, for a guest in a void, 23 runs (121 atoms): 25 to 79 s each on one H100.", "searches for saddles and their ends with a learned potential, and not DFT, 10 runs (121 atoms): 41 to 114 s each on one shared H100.", "a search for paths on the learned potential PET-MAD-S 1.6, 4 runs (121 atoms): 1,640 to 2,680 s each on 4 vCPUs (AMD EPYC, Intel Xeon).", "searches for lower electronic states, and single points in r²SCAN, PBEsol and RPBE, in our DFT code, 7 runs (120 to 121 atoms): 36 to 119 s each on one H100.", "r²SCAN relaxation of an element's crystal in our DFT code (1 atoms): 9 s on 8 vCPUs (AMD EPYC).", "PBEsol relaxation of an element's crystal in our DFT code (1 atoms): 9 s on 8 vCPUs (AMD EPYC).", "RPBE relaxation of an element's crystal in our DFT code (1 atoms): 8 s on 8 vCPUs (AMD EPYC).", "searches for lower electronic states, and single points in r²SCAN, PBEsol and RPBE, in our DFT code, 2 runs (120 atoms): 26 to 29 s each on one H200."]}